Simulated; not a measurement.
{"material": "amorphous Si₀.₈Zr₀.₂O₂ on Ga₂AsSb", "family": "amorphous insulators on silicon, germanium and other cubic channels", "design": {"channel": "Ga2AsSb", "host": "Si", "guest": "Zr", "share": 0.2, "nitrogen": 0}, "what": "one periodic stack of amorphous Si₀.₈Zr₀.₂O₂ and Ga₂AsSb(001), with two interfaces", "formula": "Ga48Zr10As20O112Sb20Si40", "method": "A stack is periodic, with two abrupt interfaces on Ga₂AsSb(001), and has no native oxide, interlayer, hydrogen or fixed charge. Both of the channel's faces end in Ga. The insulator has just enough extra anions to take the electrons of the faces' cut bonds. The channel is an unstrained, ordered cell of eight atoms, and not a random alloy. The insulator was melted and quenched between the faces by the learned potential PET-MAD, with every mass set to 25 u, under restraints that keep the channel whole, its back bonds free of anions, the anions apart and the film unpolarised. Then r²SCAN relaxed it for up to about eight steps at one k-point, with the channel's inner planes held, and lined up the two sides by the potentials at their atoms. The insulator's edges are medians over 6 cells of the glass alone, which PET-MAD quenched and r²SCAN relaxed. They are from PBE0 with 1/ε∞ of exact exchange, in one snapshot of PET-MAD's zero-point and 300 K vibrations. The channel's edges are HSE06's at r²SCAN's lattice, with the valence edge raised as spin–orbit coupling raises r²SCAN's. The code is our DFT code, but for the channel's lattice and spin–orbit shift and the glass's ε∞, which are VASP's.", "check_against_measurements": {"summary": "This method failed its check, against internal photoemission from one group on 12 channels and photoemission from seven groups on silicon. Between channels, a change in the insulator's conduction edge over the channel's valence edge was 0.68 eV off (root mean square), where 0.5 was allowed and predicting no change gives 0.70. A change of insulator was 0.69 eV off for electrons, against 0.64, and 0.87 for holes, against 0.92. Without silica, both were about twice as far off as predicting no change. Against internal photoemission, the conduction edges of insulators other than silica lay 0.5 eV too low on silicon, on average, and 0.5 eV too high on germanium. Barriers for holes were 0.7 eV too high on average, and Al₂O₃'s and HfO₂'s on silicon 0.9 to 2.3 eV too high. Nine of the alloy channels weren't compared, SiGe among them. The channel's gap, which the barrier for electrons subtracts, is unchecked, as are the density, the permittivity and the bonds.", "properties": {}}, "caveats": ["The potential feels no long-range field, and it sets where the ions near the interface end up, and so the interface's dipole. Melting eight pairs again in r²SCAN moved their mean barriers by up to 0.7 eV, and the standard errors leave that out.", "A stack has a gap if r²SCAN gives it over 0.3 eV at its one k-point. The others are averaged in, and the mean is unsound if they are the majority.", "By our own rule, a cell is partly crystallised if its cations' strongest Bragg peak is over half a perfect crystal's. Glassy ones have 0.15 to 0.4 of it, and some lie between.", "The hybrid's gaps of these glasses can miss those of real films by about 2 eV either way. Silica's is 9.9 eV against a measured 8.9 (Afanas'ev and Stesmans, 2000)."], "this_stack": {"electron_barrier_ev": 4.125, "hole_barrier_ev": 4.451, "r2scan_gap_at_one_k_point_ev": 1.277}, "mean_of_all_stacks": {"electron_barrier_ev": 3.943, "hole_barrier_ev": 4.633, "percent_with_a_gap": 100.0}, "partly_crystallised": false, "strongest_bragg_peak_of_the_cations": 0.18, "mean_atom_of_the_channel_faces": {"bonds_to_insulator_anions": 1.938, "bonds_to_insulator_cations": 0.125, "bonds_along_the_face": 0.0, "share_with_under_four_bonds": 0.188}, "largest_force_left_ev_angstrom": 0.04, "quench_ps": 13.8, "structure_from_learned_potential": {"lattice_angstrom": [[11.814, 0.0, 0.0], [0.0, 11.814, 0.0], [0.0, 0.0, 32.949]], "sites_fractional": [["Ga", 0.0676, 0.0036, 0.4547], ["Ga", 0.2294, 0.2616, 0.4514], ["Ga", 0.9889, 0.532, 0.4613], ["Ga", 0.2918, 0.7826, 0.4564], ["Ga", 0.4948, 0.0114, 0.4354], ["Ga", 0.7286, 0.2258, 0.4466], ["Ga", 0.5135, 0.4752, 0.4413], ["Ga", 0.7061, 0.7426, 0.4363], ["As", 0.1117, 0.3913, 0.4101], ["Sb", 0.3536, 0.1377, 0.3974], ["As", 0.1495, 0.8737, 0.4044], ["Sb", 0.3718, 0.62, 0.4075], ["As", 0.6306, 0.3579, 0.3978], ["Sb", 0.891, 0.1103, 0.412], ["As", 0.6128, 0.8823, 0.3964], ["Sb", 0.8733, 0.6314, 0.4038], ["Ga", 0.0067, 0.2533, 0.3634], ["Ga", 0.241, 0.9979, 0.3553], ["Ga", 0.0157, 0.7538, 0.3604], ["Ga", 0.2346, 0.4983, 0.3612], ["Ga", 0.5052, 0.2436, 0.356], ["Ga", 0.7488, 0.0059, 0.359], ["Ga", 0.5, 0.7408, 0.3575], ["Ga", 0.7429, 0.5, 0.3582], ["As", 0.125, 0.125, 0.3137], ["Sb", 0.375, 0.375, 0.3137], ["As", 0.125, 0.625, 0.3137], ["Sb", 0.375, 0.875, 0.3137], ["As", 0.625, 0.125, 0.3137], ["Sb", 0.875, 0.375, 0.3137], ["As", 0.625, 0.625, 0.3137], ["Sb", 0.875, 0.875, 0.3137], ["Ga", 0.0087, 0.0, 0.2689], ["Ga", 0.2413, 0.25, 0.2689], ["Ga", 0.0087, 0.5, 0.2689], ["Ga", 0.2413, 0.75, 0.2689], ["Ga", 0.5087, 0.0, 0.2689], ["Ga", 0.7413, 0.25, 0.2689], ["Ga", 0.5087, 0.5, 0.2689], ["Ga", 0.7413, 0.75, 0.2689], ["As", 0.125, 0.375, 0.2241], ["Sb", 0.375, 0.125, 0.2241], ["As", 0.125, 0.875, 0.2241], ["Sb", 0.375, 0.625, 0.2241], ["As", 0.625, 0.375, 0.2241], ["Sb", 0.875, 0.125, 0.2241], ["As", 0.625, 0.875, 0.2241], ["Sb", 0.875, 0.625, 0.2241], ["Ga", 0.0087, 0.25, 0.1793], ["Ga", 0.2413, 0.0, 0.1793], ["Ga", 0.0087, 0.75, 0.1793], ["Ga", 0.2413, 0.5, 0.1793], ["Ga", 0.5087, 0.25, 0.1793], ["Ga", 0.7413, 0.0, 0.1793], ["Ga", 0.5087, 0.75, 0.1793], ["Ga", 0.7413, 0.5, 0.1793], ["As", 0.125, 0.125, 0.1345], ["Sb", 0.375, 0.375, 0.1345], ["As", 0.125, 0.625, 0.1345], ["Sb", 0.375, 0.875, 0.1345], ["As", 0.625, 0.125, 0.1345], ["Sb", 0.875, 0.375, 0.1345], ["As", 0.625, 0.625, 0.1345], ["Sb", 0.875, 0.875, 0.1345], ["Ga", 0.014, 0.9986, 0.0903], ["Ga", 0.2437, 0.2571, 0.0848], ["Ga", 0.0175, 0.4957, 0.0883], ["Ga", 0.2399, 0.7506, 0.0901], ["Ga", 0.5056, 0.0096, 0.0908], ["Ga", 0.7424, 0.2439, 0.091], ["Ga", 0.5171, 0.4934, 0.0894], ["Ga", 0.7425, 0.7476, 0.0914], ["As", 0.1297, 0.3819, 0.0369], ["Sb", 0.3885, 0.1344, 0.0398], ["As", 0.1357, 0.885, 0.0457], ["Sb", 0.3808, 0.6224, 0.0477], ["As", 0.6445, 0.3755, 0.0446], ["Sb", 0.8787, 0.1248, 0.0462], ["As", 0.6274, 0.8803, 0.0503], ["Sb", 0.8826, 0.6286, 0.0479], ["Ga", 0.9779, 0.2704, 0.9966], ["Ga", 0.2775, 0.9818, 0.9972], ["Ga", 0.0206, 0.7493, 0.0059], ["Ga", 0.2416, 0.5417, 0.9943], ["Ga", 0.5591, 0.2331, 0.9995], ["Ga", 0.7594, 0.9781, 0.0051], ["Ga", 0.4711, 0.7969, 0.0146], ["Ga", 0.7908, 0.4775, 0.0023], ["Si", 0.6845, 0.7186, 0.8608], ["Si", 0.2547, 0.4501, 0.7109], ["Zr", 0.5799, 0.0043, 0.6732], ["Zr", 0.2994, 0.2378, 0.6391], ["Si", 0.8515, 0.3628, 0.8835], ["O", 0.138, 0.9181, 0.6144], ["O", 0.6869, 0.8475, 0.562], ["O", 0.9438, 0.9159, 0.6774], ["O", 0.6769, 0.6098, 0.89], ["Si", 0.4414, 0.6722, 0.8433], ["O", 0.3551, 0.9031, 0.6214], ["O", 0.5427, 0.3352, 0.8506], ["O", 0.6846, 0.2954, 0.6143], ["O", 0.2685, 0.7204, 0.5058], ["Si", 0.1331, 0.7554, 0.9397], ["O", 0.7131, 0.5653, 0.9671], ["O", 0.4884, 0.9249, 0.5458], ["O", 0.7196, 0.3562, 0.7217], ["Si", 0.8315, 0.9046, 0.7814], ["Si", 0.2048, 0.7179, 0.8568], ["O", 0.3309, 0.5199, 0.9512], ["O", 0.1405, 0.4966, 0.5526], ["Si", 0.5695, 0.8813, 0.5824], ["O", 0.3027, 0.3596, 0.6786], ["O", 0.6802, 0.1803, 0.8716], ["Si", 0.2543, 0.9622, 0.5966], ["O", 0.9173, 0.9102, 0.82], ["Si", 0.2346, 0.4025, 0.5464], ["O", 0.6337, 0.9996, 0.9097], ["Si", 0.4855, 0.4927, 0.5381], ["O", 0.1757, 0.3882, 0.7428], ["O", 0.8649, 0.806, 0.6054], ["Si", 0.9526, 0.1233, 0.9143], ["O", 0.3897, 0.9148, 0.4738], ["O", 0.9551, 0.6948, 0.8402], ["O", 0.7015, 0.9329, 0.7902], ["O", 0.7399, 0.033, 0.687], ["O", 0.6159, 0.5965, 0.451], ["O", 0.3542, 0.51, 0.7363], ["O", 0.7444, 0.5909, 0.741], ["Si", 0.4806, 0.7594, 0.7106], ["Zr", 0.0496, 0.8696, 0.7276], ["Si", 0.5595, 0.3116, 0.5939], ["Si", 0.6119, 0.1347, 0.9116], ["O", 0.3667, 0.373, 0.8952], ["O", 0.4835, 0.1818, 0.9064], ["Si", 0.0042, 0.7735, 0.5131], ["O", 0.9084, 0.2896, 0.6301], ["Si", 0.9284, 0.0869, 0.5702], ["O", 0.5182, 0.4207, 0.497], ["O", 0.304, 0.6943, 0.5992], ["Zr", 0.5069, 0.2358, 0.4968], ["O", 0.894, 0.9842, 0.7459], ["O", 0.4448, 0.0059, 0.8263], ["O", 0.265, 0.9476, 0.5457], ["Si", 0.6133, 0.328, 0.75], ["O", 0.8484, 0.7794, 0.7604], ["Zr", 0.1975, 0.6568, 0.5542], ["O", 0.8945, 0.3871, 0.9805], ["Si", 0.8216, 0.8479, 0.5616], ["O", 0.8566, 0.0251, 0.9057], ["O", 0.8235, 0.3934, 0.5623], ["Si", 0.8722, 0.0225, 0.6969], ["O", 0.0676, 0.7962, 0.7789], ["O", 0.5726, 0.8484, 0.6916], ["O", 0.348, 0.484, 0.5424], ["O", 0.6442, 0.1717, 0.959], ["Si", 0.4361, 0.2739, 0.873], ["O", 0.1654, 0.681, 0.9826], ["O", 0.1583, 0.9939, 0.7321], ["O", 0.0712, 0.0669, 0.8981], ["O", 0.1642, 0.1187, 0.4756], ["O", 0.0005, 0.7714, 0.9511], ["O", 0.526, 0.6383, 0.7253], ["O", 0.0705, 0.7716, 0.5577], ["Zr", 0.0182, 0.8073, 0.6265], ["Si", 0.3841, 0.97, 0.5199], ["O", 0.7798, 0.353, 0.8404], ["Zr", 0.0174, 0.5308, 0.8316], ["O", 0.5474, 0.4433, 0.5776], ["O", 0.3813, 0.1084, 0.5152], ["O", 0.0423, 0.6541, 0.4917], ["Si", 0.6726, 0.5122, 0.9247], ["O", 0.5128, 0.2605, 0.7263], ["Si", 0.7994, 0.4137, 0.5143], ["O", 0.7354, 0.5367, 0.5142], ["O", 0.183, 0.8827, 0.9347], ["O", 0.4248, 0.1119, 0.675], ["O", 0.2657, 0.098, 0.5971], ["O", 0.2477, 0.3025, 0.58], ["O", 0.075, 0.7422, 0.6874], ["Si", 0.4149, 0.4894, 0.9151], ["O", 0.103, 0.1898, 0.7664], ["O", 0.8768, 0.9713, 0.5531], ["O", 0.7374, 0.6789, 0.8179], ["O", 0.3904, 0.7392, 0.6735], ["O", 0.1247, 0.8313, 0.8519], ["O", 0.5882, 0.9824, 0.6148], ["O", 0.206, 0.3148, 0.5089], ["O", 0.749, 0.4017, 0.9141], ["Si", 0.6435, 0.6287, 0.4992], ["O", 0.9121, 0.5567, 0.7804], ["O", 0.5304, 0.6192, 0.5278], ["O", 0.3908, 0.8845, 0.9829], ["O", 0.9385, 0.1399, 0.6904], ["Si", 0.8094, 0.6527, 0.7771], ["O", 0.9429, 0.4624, 0.8797], ["O", 0.4412, 0.8225, 0.7527], ["O", 0.828, 0.1787, 0.5668], ["O", 0.3151, 0.1561, 0.7435], ["O", 0.1233, 0.2173, 0.6505], ["Zr", 0.2038, 0.1564, 0.5385], ["O", 0.5535, 0.7559, 0.8476], ["Zr", 0.8524, 0.464, 0.7247], ["O", 0.9113, 0.2412, 0.8932], ["O", 0.5505, 0.234, 0.5536], ["O", 0.0445, 0.1242, 0.5474], ["Si", 0.7557, 0.934, 0.9135], ["O", 0.4286, 0.5868, 0.881], ["O", 0.9159, 0.4224, 0.4891], ["Si", 0.6642, 0.2798, 0.8372], ["Si", 0.0704, 0.606, 0.6709], ["Si", 0.9919, 0.1872, 0.6477], ["Si", 0.0125, 0.8083, 0.8244], ["O", 0.7215, 0.3107, 0.494], ["Si", 0.0737, 0.3244, 0.7659], ["Si", 0.3272, 0.0678, 0.8401], ["O", 0.9637, 0.0788, 0.6176], ["O", 0.516, 0.7705, 0.6049], ["O", 0.9553, 0.546, 0.6851], ["O", 0.3547, 0.203, 0.843], ["Si", 0.4713, 0.5479, 0.7571], ["O", 0.0337, 0.8885, 0.4895], ["O", 0.0637, 0.3802, 0.8099], ["O", 0.649, 0.2491, 0.7894], ["O", 0.9761, 0.1511, 0.9615], ["O", 0.4562, 0.2816, 0.6225], ["O", 0.0697, 0.6424, 0.623], ["Si", 0.1867, 0.014, 0.9173], ["O", 0.5544, 0.4434, 0.766], ["O", 0.2834, 0.0191, 0.8827], ["O", 0.6815, 0.7568, 0.4906], ["O", 0.1848, 0.6797, 0.904], ["O", 0.597, 0.125, 0.4617], ["O", 0.5431, 0.4661, 0.9315], ["O", 0.4487, 0.6065, 0.8008], ["O", 0.7671, 0.8942, 0.9607], ["O", 0.7467, 0.825, 0.8831], ["O", 0.184, 0.5447, 0.6854], ["Zr", 0.5317, 0.9304, 0.785], ["Si", 0.3906, 0.7687, 0.6254], ["Si", 0.2002, 0.0969, 0.7614], ["O", 0.3331, 0.756, 0.8458], ["O", 0.3836, 0.2891, 0.4609], ["Si", 0.4369, 0.149, 0.7227], ["O", 0.9576, 0.3453, 0.7417], ["O", 0.2265, 0.0786, 0.9583], ["O", 0.1694, 0.6075, 0.8315], ["Si", 0.8112, 0.2913, 0.5947], ["O", 0.5189, 0.045, 0.7392], ["O", 0.872, 0.768, 0.526], ["O", 0.2331, 0.0461, 0.8054]]}, "structure_after_r2scan": {"lattice_angstrom": [[11.814, 0.0, 0.0], [0.0, 11.814, 0.0], [0.0, 0.0, 32.949]], "sites_fractional": [["Ga", 0.0665, 0.0024, 0.4546], ["Ga", 0.2455, 0.2647, 0.4479], ["Ga", 0.9849, 0.526, 0.4604], ["Ga", 0.2896, 0.783, 0.455], ["Ga", 0.4988, 0.009, 0.436], ["Ga", 0.7264, 0.2266, 0.4446], ["Ga", 0.4942, 0.4589, 0.4432], ["Ga", 0.6988, 0.7364, 0.4362], ["As", 0.1137, 0.392, 0.4105], ["Sb", 0.3565, 0.1311, 0.3971], ["As", 0.1466, 0.8724, 0.404], ["Sb", 0.3708, 0.6181, 0.4081], ["As", 0.6272, 0.3601, 0.3979], ["Sb", 0.8911, 0.1105, 0.413], ["As", 0.6134, 0.8804, 0.3959], ["Sb", 0.8686, 0.6295, 0.4041], ["Ga", 0.0067, 0.2525, 0.3637], ["Ga", 0.2381, 0.9955, 0.3551], ["Ga", 0.0123, 0.7512, 0.3605], ["Ga", 0.2338, 0.5005, 0.3609], ["Ga", 0.5054, 0.2442, 0.3558], ["Ga", 0.7501, 0.0064, 0.3594], ["Ga", 0.4979, 0.7385, 0.3576], ["Ga", 0.741, 0.4989, 0.3582], ["As", 0.125, 0.125, 0.3137], ["Sb", 0.375, 0.375, 0.3137], ["As", 0.125, 0.625, 0.3137], ["Sb", 0.375, 0.875, 0.3137], ["As", 0.625, 0.125, 0.3137], ["Sb", 0.875, 0.375, 0.3137], ["As", 0.625, 0.625, 0.3137], ["Sb", 0.875, 0.875, 0.3137], ["Ga", 0.0087, 0.0, 0.2689], ["Ga", 0.2413, 0.25, 0.2689], ["Ga", 0.0087, 0.5, 0.2689], ["Ga", 0.2413, 0.75, 0.2689], ["Ga", 0.5087, 0.0, 0.2689], ["Ga", 0.7413, 0.25, 0.2689], ["Ga", 0.5087, 0.5, 0.2689], ["Ga", 0.7413, 0.75, 0.2689], ["As", 0.125, 0.375, 0.2241], ["Sb", 0.375, 0.125, 0.2241], ["As", 0.125, 0.875, 0.2241], ["Sb", 0.375, 0.625, 0.2241], ["As", 0.625, 0.375, 0.2241], ["Sb", 0.875, 0.125, 0.2241], ["As", 0.625, 0.875, 0.2241], ["Sb", 0.875, 0.625, 0.2241], ["Ga", 0.0087, 0.25, 0.1793], ["Ga", 0.2413, 0.0, 0.1793], ["Ga", 0.0087, 0.75, 0.1793], ["Ga", 0.2413, 0.5, 0.1793], ["Ga", 0.5087, 0.25, 0.1793], ["Ga", 0.7413, 0.0, 0.1793], ["Ga", 0.5087, 0.75, 0.1793], ["Ga", 0.7413, 0.5, 0.1793], ["As", 0.125, 0.125, 0.1345], ["Sb", 0.375, 0.375, 0.1345], ["As", 0.125, 0.625, 0.1345], ["Sb", 0.375, 0.875, 0.1345], ["As", 0.625, 0.125, 0.1345], ["Sb", 0.875, 0.375, 0.1345], ["As", 0.625, 0.625, 0.1345], ["Sb", 0.875, 0.875, 0.1345], ["Ga", 0.0132, 0.9989, 0.0904], ["Ga", 0.2403, 0.2597, 0.0846], ["Ga", 0.0134, 0.4979, 0.0881], ["Ga", 0.2411, 0.749, 0.0899], ["Ga", 0.5023, 0.0127, 0.0906], ["Ga", 0.7415, 0.2433, 0.0906], ["Ga", 0.5149, 0.4948, 0.089], ["Ga", 0.7404, 0.7479, 0.0917], ["As", 0.1201, 0.3807, 0.0363], ["Sb", 0.3826, 0.1356, 0.0388], ["As", 0.1344, 0.8843, 0.046], ["Sb", 0.3769, 0.6195, 0.0457], ["As", 0.6414, 0.3746, 0.0442], ["Sb", 0.8738, 0.1192, 0.0453], ["As", 0.6201, 0.8777, 0.051], ["Sb", 0.8743, 0.6262, 0.0469], ["Ga", 0.9623, 0.2674, 0.9954], ["Ga", 0.2715, 0.9828, 0.9966], ["Ga", 0.0146, 0.7504, 0.0083], ["Ga", 0.2289, 0.5372, 0.9951], ["Ga", 0.5503, 0.2374, 0.9984], ["Ga", 0.7506, 0.9718, 0.0054], ["Ga", 0.4643, 0.7964, 0.0136], ["Ga", 0.7823, 0.477, 0.0001], ["Si", 0.663, 0.7124, 0.8604], ["Si", 0.2413, 0.4446, 0.7103], ["Zr", 0.5671, 0.0038, 0.6738], ["Zr", 0.2901, 0.2368, 0.6379], ["Si", 0.8313, 0.3562, 0.8822], ["O", 0.1299, 0.9131, 0.611], ["O", 0.6829, 0.8557, 0.561], ["O", 0.9327, 0.9145, 0.6753], ["O", 0.6577, 0.6012, 0.8886], ["Si", 0.419, 0.6683, 0.8442], ["O", 0.3467, 0.9026, 0.619], ["O", 0.5214, 0.3286, 0.8482], ["O", 0.6799, 0.2946, 0.6152], ["O", 0.2646, 0.7211, 0.5045], ["Si", 0.1165, 0.7508, 0.9404], ["O", 0.6934, 0.5576, 0.966], ["O", 0.484, 0.9294, 0.5452], ["O", 0.7012, 0.354, 0.7206], ["Si", 0.8133, 0.9025, 0.7798], ["Si", 0.1815, 0.715, 0.8567], ["O", 0.3102, 0.5081, 0.9506], ["O", 0.1349, 0.4915, 0.5462], ["Si", 0.5642, 0.8838, 0.5817], ["O", 0.2938, 0.36, 0.677], ["O", 0.6594, 0.1737, 0.8692], ["Si", 0.2458, 0.9618, 0.5944], ["O", 0.8958, 0.9088, 0.8192], ["Si", 0.2336, 0.4003, 0.5443], ["O", 0.6125, 0.9962, 0.9092], ["Si", 0.4826, 0.4949, 0.5415], ["O", 0.1564, 0.3777, 0.7389], ["O", 0.8595, 0.7988, 0.6024], ["Si", 0.9316, 0.1171, 0.9129], ["O", 0.3887, 0.9164, 0.4729], ["O", 0.9322, 0.6928, 0.8382], ["O", 0.6828, 0.9321, 0.7874], ["O", 0.7282, 0.0316, 0.6857], ["O", 0.6004, 0.5909, 0.4511], ["O", 0.3378, 0.5, 0.7385], ["O", 0.7273, 0.5897, 0.7385], ["Si", 0.4651, 0.7586, 0.7101], ["Zr", 0.0364, 0.8673, 0.7257], ["Si", 0.5543, 0.3127, 0.5955], ["Si", 0.5914, 0.1315, 0.91], ["O", 0.3455, 0.367, 0.8927], ["O", 0.4623, 0.1751, 0.9036], ["Si", 0.0004, 0.7708, 0.5115], ["O", 0.9028, 0.2899, 0.629], ["Si", 0.9251, 0.0883, 0.5691], ["O", 0.5178, 0.4214, 0.5016], ["O", 0.2979, 0.6925, 0.5971], ["Zr", 0.5135, 0.2396, 0.4971], ["O", 0.8793, 0.979, 0.7441], ["O", 0.426, 0.0006, 0.8257], ["O", 0.2608, 0.9541, 0.543], ["Si", 0.5956, 0.327, 0.7494], ["O", 0.8274, 0.776, 0.7599], ["Zr", 0.194, 0.6516, 0.5514], ["O", 0.8876, 0.3884, 0.9778], ["Si", 0.8174, 0.8483, 0.5594], ["O", 0.8352, 0.0194, 0.9042], ["O", 0.8139, 0.3915, 0.5612], ["Si", 0.8607, 0.0202, 0.6953], ["O", 0.0463, 0.7987, 0.7778], ["O", 0.5606, 0.8474, 0.693], ["O", 0.3441, 0.4865, 0.5446], ["O", 0.6264, 0.1757, 0.956], ["Si", 0.4146, 0.2676, 0.8707], ["O", 0.1536, 0.6771, 0.9827], ["O", 0.1424, 0.994, 0.7297], ["O", 0.051, 0.059, 0.8982], ["O", 0.1649, 0.1162, 0.4746], ["O", 0.9861, 0.7711, 0.9537], ["O", 0.5053, 0.6366, 0.7261], ["O", 0.0638, 0.7627, 0.5567], ["Zr", 0.0119, 0.8001, 0.624], ["Si", 0.3822, 0.9747, 0.5182], ["O", 0.7584, 0.3493, 0.8393], ["Zr", 0.9961, 0.528, 0.8309], ["O", 0.541, 0.4461, 0.5817], ["O", 0.3827, 0.1131, 0.5125], ["O", 0.0377, 0.6517, 0.4899], ["Si", 0.6525, 0.5043, 0.9238], ["O", 0.493, 0.2621, 0.726], ["Si", 0.7908, 0.4124, 0.5131], ["O", 0.7294, 0.5359, 0.5127], ["O", 0.1695, 0.8757, 0.9333], ["O", 0.4088, 0.111, 0.6748], ["O", 0.2545, 0.0975, 0.5961], ["O", 0.2384, 0.3019, 0.5786], ["O", 0.0611, 0.7382, 0.6859], ["Si", 0.3939, 0.481, 0.9143], ["O", 0.0852, 0.186, 0.7672], ["O", 0.8771, 0.9706, 0.5525], ["O", 0.7126, 0.675, 0.8165], ["O", 0.3811, 0.7393, 0.6713], ["O", 0.1022, 0.8285, 0.8514], ["O", 0.5781, 0.9821, 0.6155], ["O", 0.2219, 0.3117, 0.5058], ["O", 0.7295, 0.3936, 0.9133], ["Si", 0.6331, 0.6249, 0.4983], ["O", 0.8887, 0.5517, 0.7802], ["O", 0.5258, 0.6205, 0.53], ["O", 0.3818, 0.8827, 0.9823], ["O", 0.9276, 0.1377, 0.689], ["Si", 0.7878, 0.6498, 0.7762], ["O", 0.9226, 0.4562, 0.8784], ["O", 0.4192, 0.8234, 0.751], ["O", 0.8211, 0.1766, 0.5666], ["O", 0.2977, 0.1544, 0.7433], ["O", 0.1156, 0.2184, 0.6513], ["Zr", 0.199, 0.1548, 0.5357], ["O", 0.5316, 0.7505, 0.8484], ["Zr", 0.8351, 0.4612, 0.7238], ["O", 0.8914, 0.2339, 0.8903], ["O", 0.5478, 0.2383, 0.5543], ["O", 0.0377, 0.129, 0.5447], ["Si", 0.7338, 0.9295, 0.913], ["O", 0.4059, 0.5818, 0.8814], ["O", 0.9069, 0.4175, 0.4874], ["Si", 0.6439, 0.2746, 0.8357], ["Si", 0.0595, 0.6011, 0.6707], ["Si", 0.9848, 0.1873, 0.6473], ["Si", 0.9908, 0.8071, 0.8235], ["O", 0.7116, 0.3087, 0.4931], ["Si", 0.056, 0.3207, 0.7648], ["Si", 0.3071, 0.0616, 0.8389], ["O", 0.9625, 0.0805, 0.6161], ["O", 0.5101, 0.7718, 0.6034], ["O", 0.9456, 0.5401, 0.6855], ["O", 0.333, 0.1974, 0.8404], ["Si", 0.4536, 0.545, 0.7581], ["O", 0.0381, 0.8858, 0.4896], ["O", 0.05, 0.3816, 0.8082], ["O", 0.6314, 0.2448, 0.7877], ["O", 0.9506, 0.1486, 0.9598], ["O", 0.4496, 0.2778, 0.6228], ["O", 0.0604, 0.6344, 0.6225], ["Si", 0.168, 0.0077, 0.9171], ["O", 0.541, 0.4434, 0.7666], ["O", 0.2626, 0.0155, 0.8816], ["O", 0.6708, 0.7535, 0.4901], ["O", 0.1584, 0.6734, 0.9033], ["O", 0.5969, 0.125, 0.461], ["O", 0.5231, 0.4573, 0.9299], ["O", 0.4279, 0.6043, 0.8014], ["O", 0.746, 0.8906, 0.9601], ["O", 0.7242, 0.8195, 0.8827], ["O", 0.1745, 0.5447, 0.6863], ["Zr", 0.5128, 0.928, 0.7838], ["Si", 0.3836, 0.7686, 0.6231], ["Si", 0.1829, 0.0941, 0.7606], ["O", 0.3108, 0.7522, 0.8466], ["O", 0.4012, 0.312, 0.456], ["Si", 0.4195, 0.1489, 0.7224], ["O", 0.9374, 0.3408, 0.742], ["O", 0.2084, 0.0726, 0.9578], ["O", 0.1467, 0.6072, 0.8299], ["Si", 0.8046, 0.2903, 0.594], ["O", 0.5021, 0.0456, 0.7389], ["O", 0.8666, 0.7718, 0.5225], ["O", 0.2154, 0.0371, 0.8036]]}, "definitions": "The barrier for holes is the channel's valence edge less the insulator's, and that for electrons is the insulator's conduction edge less the channel's. By our own rule, the glass's valence edge passes over one filled level for every 20 anions, which in oxides usually puts it 0.2 to 0.7 eV under the highest, and with nitrogen can put it further. Its conduction edge passes over up to as many empty levels that are spread over fewer than ten atoms.", "run_times": ["r²SCAN and HSE06 on the channel's crystal in our DFT code (8 atoms): 91 s on 16 vCPUs (AMD EPYC).", "melt, quench and vibrations of the glass with PET-MAD, 6 runs (105 atoms): 2,096 to 2,919 s each on 4 vCPUs (AMD EPYC).", "r²SCAN relaxation of the glass in our DFT code, 6 runs (105 atoms): 147 to 298 s each on 16 vCPUs (AMD EPYC, Intel Xeon).", "levels of the glass in our DFT code, once with HSE06 and twice with dielectric-dependent PBE0, 6 runs (105 atoms): 172 to 448 s each on 16 vCPUs (AMD EPYC, Intel Xeon).", "melt and quench of the insulator on the channel with PET-MAD, 10 runs (250 atoms): 968 to 1,474 s each on 16 vCPUs (AMD EPYC).", "r²SCAN relaxation of the stack in our DFT code, 10 runs (250 atoms): 238 to 659 s each on 16 vCPUs (AMD EPYC, Intel Xeon)."]}